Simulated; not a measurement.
{"formula": "MnCr3(PO4)6", "space_group": "P1", "property": "band gap and magnetic moments under pressure", "method": {"name": "r²SCAN+U (U = 1.7 eV on Mn and 1 eV on Cr), from cells of slightly less and more volume with the shape and atoms relaxed, at 0 K", "program": "dft", "known_error": "In our tests of r²SCAN on nine mostly stiff crystals without moments, the gap's dE/d ln V was on average 1.0 eV from the measured one and its dE/dP 7 meV per GPa, though a soft crystal's error per GPa can be many times that, and those tests say nothing of a magnet's slopes."}, "notes": ["The remaining notes are on the crystal's structure and ground state.", "In our tests on oxides, the gap in r²SCAN with a U missed measured ones by 0.5 eV on average, and was about as often too wide as too narrow.", "r²SCAN+U can choose the wrong magnetic order, or give one to a crystal that really has none.", "With a U, an order of the d orbitals can distort a crystal far more than it really does."], "caution": "The crystal's structure or ground state is in some doubt; see the notes after the results.", "structure": {"cell": {"a": 8.146, "b": 8.161, "c": 8.529, "alpha": 118.24, "beta": 90.29, "gamma": 119.82}, "sites": [["Mn", "1a", 0, 0, 0], ["Cr", "1a", 0.2133, 0.4328, 0.6466], ["Cr", "1a", 0.4924, 0.9855, 0.4815], ["Cr", "1a", 0.7077, 0.4198, 0.1285], ["P", "1a", 0.105, 0.4874, 0.306], ["P", "1a", 0.3211, 0.2076, 0.8128], ["P", "1a", 0.3801, 0.2056, 0.3112], ["P", "1a", 0.6044, 0.9268, 0.8165], ["P", "1a", 0.82, 0.9284, 0.3096], ["P", "1a", 0.8859, 0.4938, 0.8172], ["O", "1a", 0.0919, 0.5456, 0.7903], ["O", "1a", 0.1298, 0.3134, 0.1479], ["O", "1a", 0.1634, 0.5175, 0.4926], ["O", "1a", 0.1742, 0.0368, 0.8545], ["O", "1a", 0.1802, 0.0166, 0.1541], ["O", "1a", 0.245, 0.3375, 0.7961], ["O", "1a", 0.2507, 0.7111, 0.3258], ["O", "1a", 0.3452, 0.076, 0.625], ["O", "1a", 0.3487, 0.3335, 0.4964], ["O", "1a", 0.4584, 0.7028, 0.7982], ["O", "1a", 0.4613, 0.0825, 0.3359], ["O", "1a", 0.5283, 0.3888, 0.9639], ["O", "1a", 0.5308, 0.3776, 0.2732], ["O", "1a", 0.5421, 0.8995, 0.6291], ["O", "1a", 0.5789, 0.1007, 0.9711], ["O", "1a", 0.6123, 0.8701, 0.3248], ["O", "1a", 0.7291, 0.2756, 0.6353], ["O", "1a", 0.8147, 0.9829, 0.8449], ["O", "1a", 0.8318, 0.9621, 0.1467], ["O", "1a", 0.8346, 0.7364, 0.2773], ["O", "1a", 0.8682, 0.6812, 0.8431], ["O", "1a", 0.8827, 0.4647, 0.9804], ["O", "1a", 0.8918, 0.4261, 0.2678], ["O", "1a", 0.9768, 0.1424, 0.4951]], "relaxed_in": "r²SCAN+U (U = 1.7 eV on Mn and 1 eV on Cr)", "starting_structure": "a calculated one from the Materials Project"}, "values": {"gap_slope_with_pressure_meV_per_GPa": 26.1, "gap_slope_with_log_volume_eV": -1.72, "least_direct_gap_slope_with_log_volume_eV": -1.77, "log_moment_slope_with_log_volume": 0.73, "hydrostatic_bulk_modulus_GPa": 65.8}, "ground_state": {"method": "r²SCAN+U", "program": "dft", "energy_above_hull_meV_per_atom": 73, "band_gap_eV": 0.16, "magnetic_order": "ferromagnetic"}, "notes_on_the_results": {"notes": ["With 1% less and more volume (steps of 0.01 in ln V), and the shape and atoms relaxed, in the same magnetic order, the pressure changes by +0.67 and −0.64 GPa, which is a bulk modulus of 65.8 GPa. Each 1% of volume changes a by 0.30%, b by 0.32% and c by 0.39%, and the angles too.", "The r²SCAN+U gap changes by +16 meV when squeezed and by −18 meV when stretched, so dE/d ln V is −1.72 eV and dE/dP is 26.1 meV per GPa.", "The least direct gap changes by +17 meV when squeezed and by −18 meV when stretched, so its dE/d ln V is −1.77 eV and its dE/dP is 26.9 meV per GPa.", "The integral of the spin density's size, which is 0.31 μB per atom, changes by −0.70% when squeezed and by +0.77% when stretched, so d ln m/d ln V is 0.73. The net moment doesn't change.", "The remaining notes are on the crystal's structure and ground state.", "The crystal's relaxation began in space group R3 with 34 atoms in the primitive cell, and didn't keep that symmetry."]}, "run_times": {"this_property": ["r²SCAN+U relaxation in a fixed cell, 11 runs (34 atoms, 120 k-points, spin-polarised): from 3.1 min (1 step) to 15 min (11 steps) on 16 vCPUs (Intel Xeon), summing to 1.8 h.", "r²SCAN+U single point with band energies, 3 runs (34 atoms, 120 k-points, spin-polarised): from 3.9 min (bands at 234 k-points) to 5.9 min (bands at 235 k-points) on 16 vCPUs (Intel Xeon), summing to 15 min.", "Together these used 33 vCPU-hours."]}}